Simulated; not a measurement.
{"formula": "NaMn3(HPO4)2(PO4)", "space_group": "C2/c", "property": "refractive index and optical absorption", "method": {"name": "r²SCAN+U by independent particles, moved to HSE06's gap, without excitons, local fields, phonons or spin–orbit coupling", "program": "dft", "known_error": "We have no test on magnets, and in our tests on 54 other crystals with direct gaps over 1.2 eV, it missed the refractive index measured below the gap by 3% on average."}, "notes": ["In a magnet one shift for all transitions is crude, and those within an ion's own shell, which colour many such crystals, are missing.", "The onsets share the error of HSE06's gap. We have no test on such salts of divalent manganese, and in our tests on ten ionic halides without moments, to which it gave 4 to 6 eV, HSE06 was 1.1 to 2.6 eV narrower than the measured band gap.", "The remaining notes are on the crystal's structure and ground state.", "In our tests on oxides of divalent Mn or Ni, the gap in r²SCAN with a U was mostly too narrow, by up to 1.8 eV.", "r²SCAN+U can choose the wrong magnetic order, or give one to a crystal that really has none."], "caution": "The crystal's structure or ground state is in some doubt; see the notes after the results.", "structure": {"cell": {"a": 12.191, "b": 12.395, "c": 6.662, "beta": 114.63}, "sites": [["Na", "4e", 0, 0.0498, 0.25], ["Mn", "4e", 0, 0.7189, 0.25], ["Mn", "8f", 0.2145, 0.1618, 0.6337], ["H", "8f", 0.1242, 0.4921, 0.812], ["P", "4e", 0, 0.3192, 0.25], ["P", "8f", 0.2121, 0.1093, 0.1099], ["O", "8f", 0.0374, 0.2466, 0.4581], ["O", "8f", 0.1048, 0.3924, 0.2621], ["O", "8f", 0.1492, 0.0012, 0.0918], ["O", "8f", 0.1502, 0.4119, 0.8475], ["O", "8f", 0.1539, 0.1726, 0.8933], ["O", "8f", 0.212, 0.1751, 0.3026]], "relaxed_in": "r²SCAN+U (U = 1.7 eV on Mn)", "starting_structure": "a calculated one from the Materials Project"}, "values": {"refractive_index_at_long_wavelengths": 1.66, "electronic_permittivity": 2.74, "refractive_index_at_589_nm": 1.67, "refractive_index_at_589_nm_by_polarisation": {"at 51° from c": 1.65, "at 27° from a": 1.66, "along b": 1.69}, "birefringence_at_long_wavelengths": 0.038, "birefringence_at_589_nm": 0.039, "abbe_number": 67, "onset_of_direct_absorption_at_1_per_μm_eV": 6.1, "onset_above_band_gap_eV": 1.18, "onset_of_direct_absorption_at_10_per_μm_eV": 7.67, "direct_absorption_at_589_nm_per_μm": 0, "efficiency_of_an_ideal_solar_cell_0.5_μm_thick_by_direct_absorption_percent": 0.0}, "ground_state": {"method": "r²SCAN+U", "program": "dft", "energy_above_hull_meV_per_atom": 0, "magnetic_order": "antiferromagnetic", "kind_of_order_is_decided_in_this_method": false}, "notes_on_the_results": {"notes": ["Every transition is moved up by 1.06 eV, which makes the least direct gap 4.97 eV, as in HSE06. The band gap in HSE06 is 4.92 eV, and without phonons nothing is absorbed between the two.", "The transition across r²SCAN+U's least direct gap, at Γ, is forbidden or nearly so: its Kane energy 2|p|²/m is under 0.01 eV. No transition at that point up to 3.0 eV higher has a mean Kane energy of 1 eV.", "Direct absorption that is under 1 per μm, but can still matter in a thick piece, begins at the least direct gap of 4.97 eV.", "Some polarisation reaches 1 per μm at 5.88 eV, and at 6.15 eV all of them do, a spread of 0.27 eV. The first polarisation lies at 37° from c and the last at 13° from a, 89° apart. In between, the strongest absorption falls back to 0.83 per μm, at 6.04 eV.", "The remaining notes are on the crystal's structure and ground state.", "The magnetic order is undecided, since the lowest states are too close to rank with confidence.", "The gap depends on the order: in r²SCAN+U and on the same k-points, another state, with a net moment of 5.0 μB per formula unit, has a gap that is 0.06 eV wider."]}, "run_times": {"this_property": ["HSE06 single point with band energies (42 atoms, 12 k-points, bands at 3 k-points, spin-polarised): 93 s on 16 vCPUs (AMD EPYC).", "r²SCAN+U single point with independent-particle optics (42 atoms, 90 k-points, 280 bands, k·p interpolation between the k-points, spin-polarised): 4.7 min on 16 vCPUs (AMD EPYC).", "r²SCAN+U single point with independent-particle optics (42 atoms, 90 k-points, 1 k-point for the optics, 96 empty bands, spin-polarised): 2.5 min on 16 vCPUs (AMD EPYC).", "Together these used 2.3 vCPU-hours."]}}